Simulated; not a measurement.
{"formula": "ScRh4Ge2", "space_group": "Pnma", "property": "relaxed structure and formation energy", "method": {"name": "r²SCAN", "program": "dft", "known_error": "On alloys and other crystals with few anions or none in our tests, it missed measured formation enthalpies by 0.05 eV per atom and volumes by 1.5% on average. Its competing phases and elements may have used any of our builds. Put on one zero, their energies agreed within 0.13 meV per atom in nine of ten, but about one magnetic run in fifty ended in another state."}, "notes": ["A learned potential took the relaxation's first steps, and DFT finished it. No distortion of lower symmetry was looked for, except any that an order of spins or orbitals brings, so the crystal may be unstable against one.", "The hull is built from a list of measured and predicted phases of these elements, in the same method. Most of those were relaxed by a learned potential and then loosely by DFT, which in a few left the potential's cell as it was.", "In our tests the cohesive energies of 22 transition metals missed by 0.4 eV per atom on average, and a compound carries its elements' errors in proportion.", "The states at the Fermi level are averaged over about 0.1 eV.", "A label such as Rh1 counts that element's sites, in the structure's order.", "The formation energy is relative to hcp Sc (ferromagnetic in r²SCAN, unlike the real metal; the moments lower that metal by about 40 meV per Sc atom), fcc Rh and diamond Ge.", "Our list of phases has no other structure of this formula, so none was compared."], "values": {"formation_energy_eV_per_atom": -0.787, "energy_above_hull_meV_per_atom": 0, "cohesive_energy_eV_per_atom": 5.58, "band_gap_eV": 0.0, "states_at_fermi_level_per_eV_per_atom": 0.4, "unenhanced_sommerfeld_coefficient_mJ_per_K2_per_mol_of_atoms": 0.95, "density_g_per_cm3": 9.63, "volume_Å3_per_atom": 14.82, "magnetic_order": "none", "dimensions_of_bonding": 3, "is_polar": false, "nearest_neighbours_Å": {"Rh–Ge": 2.37, "Sc–Rh": 2.66}, "neighbours": {"Sc": "11 Rh at 2.66 to 3.24 Å and 5 Ge (2 at 2.94, 2 at 3.21 and 1 at 3.22 Å)", "Rh1": "4 Ge (1 at 2.40, 1 at 2.47 and 2 at 2.58 Å), 5 Rh (1 at 2.73, 2 at 2.90 and 2 at 2.92 Å) and 3 Sc (2 at 2.86 and 1 at 3.05 Å)", "Rh2": "4 Ge (1 at 2.40, 2 at 2.53 and 1 at 2.69 Å), 6 Rh at 2.80 to 2.98 Å and 3 Sc (2 at 3.12 and 1 at 3.14 Å)", "Rh3": "3 Ge (1 at 2.45 and 2 at 2.55 Å), 3 Sc (2 at 2.66 and 1 at 3.24 Å) and 6 Rh at 2.73 to 3.01 Å", "Rh4": "4 Ge (1 at 2.37, 2 at 2.52 and 1 at 2.63 Å), 7 Rh at 2.80 to 3.01 Å and 2 Sc at 2.94 and 3.16 Å", "Ge1": "7 Rh at 2.37 to 2.58 Å and 2 Sc at 2.94 Å", "Ge2": "8 Rh at 2.45 to 2.69 Å [cube]"}, "shortest_distances_of_other_pairs_Å": {"Ge–Ge": 3.28}, "lowest_mixture_of_other_formulas": [{"formula": "ScRh6Ge4", "space_group": "P-6m2", "share_of_atoms": 0.673, "formation_energy_eV_per_atom": -0.711, "structure_is_from": "Alexandria"}, {"formula": "Sc2Rh5Ge", "space_group": "Pbam", "share_of_atoms": 0.327, "formation_energy_eV_per_atom": -0.852, "structure_is_from": "Alexandria"}], "energy_above_that_mixture_meV_per_atom": -30}, "structure": {"cell": {"a": 11.229, "b": 4.094, "c": 9.029}, "sites": [["Sc", "4c", 0.1744, 0.25, 0.1449], ["Rh", "4c", 0.0017, 0.25, 0.8845], ["Rh", "4c", 0.1563, 0.25, 0.4918], ["Rh", "4c", 0.2338, 0.25, 0.7941], ["Rh", "4c", 0.4352, 0.25, 0.1703], ["Ge", "4c", 0.3606, 0.25, 0.4158], ["Ge", "4c", 0.4407, 0.25, 0.8788]], "relaxed_in": "r²SCAN", "before_relaxation": {"source": "a guess, made by putting other elements into another crystal's structure, and relaxing or resizing it with learned potentials", "space_group": "Pnma", "cell": {"a": 11.27, "b": 4.103, "c": 8.972}, "sites": [["Sc", "4c", 0.1735, 0.25, 0.1455], ["Rh", "4c", 0.0018, 0.25, 0.8849], ["Rh", "4c", 0.1564, 0.25, 0.4907], ["Rh", "4c", 0.2324, 0.25, 0.7939], ["Rh", "4c", 0.4352, 0.25, 0.1684], ["Ge", "4c", 0.3601, 0.25, 0.4152], ["Ge", "4c", 0.4388, 0.25, 0.8786]]}}, "notes_on_the_results": {"notes": ["The relaxed crystal is itself among the listed phases, one built by analogy with a form of YRh₄Ge₂.", "No lower state came from starting with parallel spins."]}, "run_times": {"relaxation_and_ground_state": ["The learned potential PET-MAD, first guess at the structure, which DFT may not use (28 atoms): 21 s on 4 vCPUs (Intel Xeon).", "r²SCAN single point (28 atoms, 30 k-points, spin-polarised): 29 s on 4 vCPUs (Intel Xeon).", "r²SCAN single point, 4 runs (28 atoms): from 11 s (84 k-points, light settings) to 36 s (216 k-points) on 16 vCPUs (Intel Xeon), summing to 93 s.", "r²SCAN relaxation (28 atoms, 96 k-points, 6 steps): 28 s on 16 vCPUs (Intel Xeon).", "r²SCAN single point with band energies (28 atoms, 120 k-points, bands at 135 k-points): 64 s on 16 vCPUs (Intel Xeon).", "Together these used 53 vCPU-minutes."]}}